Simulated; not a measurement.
{"formula": "VNiPt3", "space_group": "C2/c", "property": "electric field gradients and quadrupole couplings", "method": {"name": "r²SCAN", "program": "our DFT code", "known_error": "These runs use our DFT code's usual PAW data, as the ground state did."}, "notes": ["The gradients are for atoms at rest. Vzz is the tensor's principal value of largest size. A coupling is the size of eQVzz/h, for the isotope's tabulated quadrupole moment Q (Stone, IAEA, INDC(NDS)-0833, 2021). A site's number counts its element's sites in the structure's order.", "Spin–orbit coupling is left out, which can move the gradients at and beside Pt. In our tests it moved some heavy elements' by next to nothing, and Bi's in Bi₂Se₃ by over half.", "The gradients are those of the magnetic state, whose order, uneven filling of the orbitals or slight distortion can give a site a gradient or an asymmetry that the structure's symmetry forbids. Where it makes a site's atoms differ, the largest is given. An NQR line leaves out the hyperfine field of that order, which would split it.", "The remaining notes are on the crystal's structure and ground state.", "r²SCAN can give a metal moments that are too large, or that the real one lacks, and can choose the wrong order."], "caution": "Some of these results are doubtful; see the notes after them.", "values": {"sites": {"V": {"Vzz_1e21_V_per_m2": 1.52, "asymmetry": 0.8, "isotope": "51V", "quadrupole_coupling_size_MHz": 1.91, "highest_NQR_line_MHz": 0.381}, "Ni": {"Vzz_1e21_V_per_m2": -1.16, "asymmetry": 0.85, "isotope": "61Ni", "quadrupole_coupling_size_MHz": 4.55, "highest_NQR_line_MHz": 2.53}, "Pt1": {"Vzz_1e21_V_per_m2": 4.39, "asymmetry": 0.02, "Vzz_axis": "at 36° to its shortest bond (to V)"}, "Pt2": {"Vzz_1e21_V_per_m2": 6.62, "asymmetry": 0.14, "Vzz_axis": "at 45° to its shortest bond (to Ni)"}, "Pt3": {"Vzz_1e21_V_per_m2": 8.31, "asymmetry": 0.05, "Vzz_axis": "at 33° to its shortest bond (to V)"}}}, "structure": {"cell": {"a": 4.624, "b": 13.81, "c": 4.601, "beta": 108.03}, "sites": [["V", "4e", 0, 0.1494, 0.25], ["Ni", "4e", 0, 0.3487, 0.25], ["Pt", "4e", 0, 0.5559, 0.25], ["Pt", "4e", 0, 0.749, 0.25], ["Pt", "4e", 0, 0.9437, 0.25]], "relaxed_in": "r²SCAN", "starting_structure": "a calculated one from the Alexandria database"}, "ground_state": {"method": "r²SCAN", "program": "our DFT code", "energy_above_hull_meV_per_atom": 47, "magnetic_order": "antiferromagnetic"}, "notes_on_the_results": {"notes": ["At Pt1, a coarser mesh of k-points changes the gradient by 5%.", "By Löwdin's projections in our DFT code, Pt1's d orbitals hold 8.96 electrons, and dxy + dx²−y² − (dxz + dyz)/2 − dz² is −0.01, with z along the axis of Vzz; Pt2's d orbitals hold 8.93 electrons, and dxy + dx²−y² − (dxz + dyz)/2 − dz² is −0.06, with z along the axis of Vzz; Pt3's d orbitals hold 8.97 electrons, and dxy + dx²−y² − (dxz + dyz)/2 − dz² is −0.01, with z along the axis of Vzz. These counts move charge from anions to cations, so they compare only between sites with like neighbours, and to about 0.03 electron. A positive imbalance makes Vzz more positive, but uneven p orbitals, which aren't counted, often outweigh it.", "The gradient at Pt1, Pt2 and Pt3 is what is left of large parts that cancel.", "The gradient at Ni is less sure than the known error says. In our repeats of gradients over 0.3 × 10²¹ V/m² that passed our other checks, our DFT code's and VASP's sizes differed by over a quarter at 17 of 48 sites of Ni, against 4% of the sites of most other elements.", "At V and Ni, a coarser mesh of k-points may change the gradient by up to a quarter, or by 0.04 × 10²¹ V/m² where it is small.", "We haven't compared a gradient at Pt1, Pt2 and Pt3 with measurement, so the known error doesn't cover it.", "Where the asymmetry is near 1, Vzz's sign and axis say little."]}, "run_times": {"this_property": ["Our DFT code, r²SCAN single point with electric field gradients (20 atoms, 756 k-points, spin-polarised): 96 s on 60 vCPUs (Intel Xeon).", "Our DFT code, r²SCAN single point with electric field gradients on a coarser k-mesh as a check (20 atoms, 336 k-points, spin-polarised): 3.5 min on 16 vCPUs (Intel Xeon).", "Our DFT code, r²SCAN single point (20 atoms, 378 k-points, spin-polarised): 4.6 min on 16 vCPUs (AMD EPYC).", "Together these used 3.8 vCPU-hours."]}}